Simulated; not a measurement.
{"formula": "InAlAs2", "space_group": "R3m", "property": "quasiparticle band gap", "method": {"name": "G₀W₀ from r²SCAN, without phonons or spin–orbit coupling, but for the values that name the coupling", "program": "dft", "known_error": "In our tests on 16 semiconductors with heavy atoms, none an oxide, G₀W₀ from r²SCAN missed the measured band gap by 0.2 eV on average without spin–orbit coupling, and by 0.13 with it."}, "notes": ["For the gap with spin–orbit coupling, each band edge is moved as the coupling moves it in r²SCAN.", "The DFT code gives the quasiparticle levels, and our own scripts extrapolate them in plane waves and k-points and interpolate them onto a denser mesh of k-points."], "values": {"band_gap_eV": 1.56, "gap_type": "direct", "valence_top_at": "Γ", "conduction_bottom_at": "Γ", "least_direct_gap_eV": 1.56, "numerical_error_eV": 0.06, "quasiparticle_weight_at_valence_top": 0.77, "quasiparticle_weight_at_conduction_bottom": 0.79, "gap_between_the_same_states_in_r²SCAN_eV": 1.12, "gap_between_the_same_states_with_bare_exchange_eV": 6.2, "band_gap_with_spin_orbit_eV": 1.46, "least_direct_gap_with_spin_orbit_eV": 1.46}, "structure": {"cell": {"a": 4.149, "c": 20.368}, "sites": [["In", "3a", 0, 0, 0], ["Al", "3a", 0, 0, 0.4989], ["As", "3a", 0, 0, 0.1293], ["As", "3a", 0, 0, 0.6186]], "relaxed_in": "r²SCAN+rVV10", "starting_structure": "a guess, made by putting other elements into another crystal's structure, and relaxing or resizing it with learned potentials"}, "ground_state": {"method": "r²SCAN+rVV10", "program": "dft", "energy_above_hull_meV_per_atom": 25, "band_gap_eV": 1.1, "magnetic_order": "none"}, "notes_on_the_results": {"notes": ["G₀W₀ starts from r²SCAN without rVV10, whose gap on this structure is 1.12 eV.", "On 108 k-points, with the screening and the empty bands cut off at 100 eV, G₀W₀'s gap is an unconverged 1.56 eV. Extrapolating the mesh, from 64 and 108 points, changes that by +0.04 eV. Extrapolating the basis, by runs with harder PAW files and cutoffs of up to 400 eV on a coarser mesh, and by a remainder that is fitted to higher cutoffs in small cells, changes it by −0.04 eV. The numerical error is about ±0.06 eV, mostly from the basis.", "The remaining notes are on the crystal's structure and ground state.", "The crystal lies 25 meV per atom above another structure of this formula, one from Alexandria in space group I-42d."]}, "run_times": {"this_property": ["G₀W₀@r²SCAN quasiparticle energies with their ground state, 6 runs (4 atoms): from 4 s (4 k-points, 253 bands, 100 eV screening cutoff) to 27 s (4 k-points, 1,869 bands, 400 eV screening cutoff) on 4 vCPUs (AMD EPYC), summing to 77 s.", "r²SCAN+rVV10 single point with band energies (4 atoms, 108 k-points, bands at 22 k-points): 4 s on 4 vCPUs (AMD EPYC).", "r²SCAN single point, 2 runs (4 atoms): 5 s (108 k-points) and 5 s (392 k-points) on 4 vCPUs (AMD EPYC).", "r²SCAN single point with band energies, 2 runs (4 atoms, 108 k-points): 5 s (bands at 68 k-points) and 6 s (bands at 3 k-points) on 4 vCPUs (AMD EPYC).", "r²SCAN+SOC single point with band energies (4 atoms, 108 k-points, with a search for the band edges over many further k-points): 9 s on 16 vCPUs (Intel Xeon).", "Together these used 9.2 vCPU-minutes."]}}